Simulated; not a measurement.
{"formula": "KNaFeO3", "space_group": "C2/c", "property": "refractive index and optical absorption", "method": {"name": "r²SCAN+U by independent particles, moved to HSE06's gap, without excitons, local fields, phonons or spin–orbit coupling", "program": "dft", "known_error": "We have no test on magnets, and in our tests on 54 other crystals with direct gaps over 1.2 eV, it missed the refractive index measured below the gap by 3% on average."}, "notes": ["In a magnet one shift for all transitions is crude, and those within an ion's own shell, which colour many such crystals, are missing.", "The onsets share the error of HSE06's gap. In our tests on 44 magnetic insulators of 3d metals, HSE06 missed the measured gap, mostly an edge of absorption, by 0.7 eV on average, and was usually too wide.", "Coordinates of k are in the reciprocal axes of the conventional cell.", "The remaining notes are on the crystal's structure and ground state.", "In our tests on oxides, the gap in r²SCAN with a U missed measured ones by 0.5 eV on average, and was about as often too wide as too narrow.", "r²SCAN+U can choose the wrong magnetic order, or give one to a crystal that really has none."], "structure": {"cell": {"a": 5.597, "b": 11.121, "c": 5.267, "beta": 98.49}, "sites": [["K", "4e", 0, 0.2438, 0.25], ["Na", "4e", 0, 0.919, 0.25], ["Fe", "4e", 0, 0.5558, 0.25], ["O", "4e", 0, 0.7142, 0.25], ["O", "8f", 0.2101, 0.4605, 0.51]], "relaxed_in": "r²SCAN+U (U = 2.5 eV on Fe)", "starting_structure": "a calculated one from the Alexandria database"}, "values": {"refractive_index_at_long_wavelengths": 2.01, "electronic_permittivity": 4.04, "refractive_index_at_589_nm": 2.18, "refractive_index_at_589_nm_by_polarisation": {"at 30° from a": 1.87, "along b": 2.23, "at 22° from c": 2.42}, "birefringence_at_long_wavelengths": 0.407, "birefringence_at_589_nm": 0.551, "abbe_number": null, "onset_of_direct_absorption_at_1_per_μm_eV": 2.48, "onset_above_band_gap_eV": 0.05, "onset_of_direct_absorption_at_10_per_μm_eV": 2.87, "direct_absorption_at_589_nm_per_μm": 0, "efficiency_of_an_ideal_solar_cell_0.5_μm_thick_by_direct_absorption_percent": 12.6}, "ground_state": {"method": "r²SCAN+U", "program": "dft", "energy_above_hull_meV_per_atom": 0, "magnetic_order": "antiferromagnetic"}, "notes_on_the_results": {"notes": ["Every transition is moved up by 1.19 eV, which makes the least direct gap 2.48 eV, as in HSE06. The band gap in HSE06 is 2.43 eV, and without phonons nothing is absorbed between the two.", "The transition across r²SCAN+U's least direct gap, at the zone-boundary point k = (0.5, 0.5, −0.5), is weak: its Kane energy 2|p|²/m is 0.05 eV, as a mean over polarisations. The first transition at that point whose mean Kane energy is 1 eV or more lies 3.02 eV higher.", "Some polarisation reaches 1 per μm at 2.48 eV, and at 2.90 eV all of them do, a spread of 0.42 eV. The first polarisation lies along b and the last at 3° from a, 90° apart.", "Up to 9 eV, the mean ε₂, smoothed by 0.1 eV, has peaks of 2.7 at 3.0 eV, 4.2 at 4.1 eV, 4.9 at 5.5 eV and 3.3 at 7.4 eV.", "The mean index rises by 0.2640 from 656 to 486 nm, for an Abbe number of 4.5, which doesn't count, since the crystal absorbs at or near those wavelengths.", "Sunlight (AM1.5G) offers 7.1 mA/cm² above the band gap of 2.43 eV, of which a film 500 nm thick on a mirror, with no reflection at its front, absorbs 6.4 by direct transitions. With only the radiative loss of a perfect absorber with that gap, a film's efficiency would be 12.6%."]}, "run_times": {"this_property": ["HSE06 single point with band energies (12 atoms, 45 k-points, bands at 7 k-points, spin-polarised): 26 s on 16 vCPUs (AMD EPYC).", "r²SCAN+U single point with independent-particle optics (12 atoms, 256 k-points, 98 bands, k·p interpolation between the k-points, spin-polarised): 46 s on 16 vCPUs (AMD EPYC).", "r²SCAN+U single point with independent-particle optics (12 atoms, 256 k-points, 1 k-point for the optics, 26 empty bands, spin-polarised): 58 s on 16 vCPUs (Intel Xeon).", "Together these used 35 vCPU-minutes."]}}